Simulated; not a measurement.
{"formula": "FrIrGe", "space_group": "P4/nmm", "property": "band gap", "method": {"name": "HSE06, without phonons or spin–orbit coupling", "program": "dft", "known_error": "In our tests HSE06 closed several narrow gaps, of up to 0.3 eV, and an optical one of 0.75 eV. A zero can also be false where the real crystal has a lower symmetry."}, "notes": ["The remaining notes are on the crystal's structure and ground state.", "Nearly all the compounds of Fr from which the hull is built are copies of like elements' compounds, so a missing competing phase is likelier than usual."], "caution": "The crystal's structure or ground state is in some doubt; see the notes after the results.", "structure": {"origin_choice": 2, "cell": {"a": 4.19, "c": 9.556}, "sites": [["Fr", "2c", 0.25, 0.25, 0.3406], ["Ir", "2a", 0.75, 0.25, 0], ["Ge", "2c", 0.25, 0.25, 0.8657]], "relaxed_in": "r²SCAN+rVV10", "starting_structure": "a guess, made by putting other elements into another crystal's structure, with its cell estimated from like compounds, by learned potentials and a fit to DFT's volumes"}, "values": {"band_gap_eV": 0.0, "band_gap_with_spin_orbit_eV": null}, "ground_state": {"method": "r²SCAN+rVV10", "program": "dft", "energy_above_hull_meV_per_atom": 0, "band_gap_eV": 0.0, "band_gap_with_spin_orbit_eV": 0.0, "magnetic_order": "none"}, "notes_on_the_results": {"notes": ["HSE06 with spin–orbit coupling wasn't run, since so plain a metal would have no gap with it either.", "The remaining notes are on the crystal's structure and ground state.", "The crystal's relaxation moved far from the starting structure.", "The crystal's strongest bonds, judged by their lengths, formed layers before its relaxation, and now form a three-dimensional network."]}, "run_times": {"this_property": ["HSE06 single point with band energies (6 atoms, 147 k-points, bands at 3 k-points): 31 s on 16 vCPUs (Intel Xeon)."]}}